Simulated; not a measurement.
{"formula": "BaTi5O11", "space_group": "P2_1/c", "property": "point defect", "of": {"defect": "K on Ba's site"}, "method": {"name": "DD-RSH-CAM supercell at one k-point, with the atoms relaxed from where r²SCAN left them after a search in PBEsol, and corrected for its size, with r²SCAN's changes of energy in a larger supercell of 272 atoms", "program": "VASP 6.6.1, with our DFT code for the band gap and the permittivities, and pydefect 0.10.1 for the correction", "known_error": "Four deep acceptors' levels were 0.4 to 1.2 eV deeper than measured; those tests had no larger supercell and no relaxation in the hybrid."}, "notes": ["Charges from +3 to −1 were calculated, in a supercell of 136 atoms whose images lie 9.9 Å apart. There, at one mean-value k-point, away from Γ, VASP relaxed 68 defect structures with PBEsol, and then, with r²SCAN, the best at each charge that the defect held. A relaxation stops, often at its first step in the second functional, once it is predicted to gain under 4 meV more in the first or 8 meV in the second, and that gain is counted. One that runs out of steps may have up to 50 meV left. The size correction (after Kumagai and Oba) uses a static permittivity of 41 to 60 by axis.", "This K has no valence electron left to give once the defect's charge is −1, so at +3 the further holes are on the host's atoms. Only the nearest neighbours are listed, so longer bonds may be left out.", "The remaining notes are on the crystal's structure and ground state.", "In a wide-gap oxide of Ti, V, Nb, Ta, Mo or W, the gap in r²SCAN is typically 0 to 15% below the measured edge of absorption, by our tests."], "caution": "Some of these results are doubtful; see the notes after them.", "values": {"host_band_gap_eV": 5.53, "stable_charges": null, "transition_levels": [{"charges": "+3/+2", "above_valence_band_eV": 1.78, "below_conduction_band_eV": 3.75}, {"charges": "+2/-1", "above_valence_band_eV": null, "below_conduction_band_eV": null}]}, "structure": {"cell": {"a": 7.545, "b": 14.091, "c": 9.939, "beta": 130.28}, "sites": [["Ba", "4e", 0.0344, 0.0823, 0.2346], ["Ti", "4e", 0.0239, 0.661, 0.6559], ["Ti", "4e", 0.2395, 0.1758, 0.6894], ["Ti", "4e", 0.295, 0.6611, 0.0512], ["Ti", "4e", 0.4764, 0.5095, 0.7314], ["Ti", "4e", 0.4906, 0.1743, 0.07], ["O", "4e", 0.0195, 0.6037, 0.84], ["O", "4e", 0.0123, 0.7477, 0.0063], ["O", "4e", 0.2114, 0.5716, 0.6713], ["O", "4e", 0.2346, 0.2394, 0.8709], ["O", "4e", 0.2474, 0.0871, 0.0254], ["O", "4e", 0.2666, 0.7412, 0.8749], ["O", "4e", 0.2809, 0.0833, 0.5835], ["O", "4e", 0.2991, 0.5909, 0.2281], ["O", "4e", 0.4799, 0.2412, 0.2428], ["O", "4e", 0.4988, 0.0979, 0.9119], ["O", "4e", 0.5063, 0.5745, 0.1065]], "relaxed_in": "r²SCAN", "starting_structure": "a measured one from the Crystallography Open Database"}, "ground_state": {"method": "r²SCAN", "program": "our DFT code", "energy_above_hull_meV_per_atom": 1, "magnetic_order": "none"}, "notes_on_the_results": {"notes": ["VASP then relaxed the perfect cell and five of the defect's structures in DD-RSH-CAM, on the same lattice. The perfect cell's atoms moved by up to 0.11 Å, which gained 0.82 eV, and the defect's structures were given the same moves beforehand. The valence-band top is the perfect cell's highest level, moved by r²SCAN's step from its k-point to the true top. The gap of 5.53 eV is DD-RSH-CAM's by our DFT code on r²SCAN's structure, plus the 0.17 eV by which relaxing widened it at the cell's k-point. DD-RSH-CAM's share of exact exchange falls from 100% at short range to 18% at long range, which is the inverse of the crystal's electronic permittivity, and is half way between at 0.3 Å. Where a band edge is made of d levels whose shell isn't full, DD-RSH-CAM's gap can be far too wide: by 1 to 3 eV in the monoxides from MnO to NiO (Liu et al., 2020, J. Phys.: Condens. Matter 32, 015502). In our tests it is 0.7 eV too wide in TiO₂, whose shell is empty, and in LiCoO₂, whose cobalt has no moment, it is 6.5 eV where HSE06 gives 4.2.", "The study in r²SCAN has these doubts. The closed shell at a charge of +1 came out unstable beside a stable open one, from whose structure it wasn't started. So a lower form or spin of it may have been missed, and its energy and levels aren't settled. The hybrid started only from its structures, so a level beside a charge of +1 isn't settled here either.", "With r²SCAN, VASP also relaxed the states that are stable or nearly so in a larger supercell, of 272 atoms whose images lie 15.3 Å apart, and corrected them likewise. That changed their energies by −0.05 eV at +3, −0.08 eV at +2, +0.01 eV at +1, −0.01 eV at 0 and +0.01 eV at −1. DD-RSH-CAM wasn't run in that cell, and its energies at those charges are given the same changes.", "As the Fermi level rises through the gap, the defect's charge seems to go from +3 to +2, then −1. (+3/+2) lies 1.78 eV above the valence-band top and 3.75 eV below the conduction-band bottom. (+2/−1) isn't settled, and came out 2.04 eV above the valence-band top and 3.49 eV below the conduction-band bottom. It takes more than one electron at once (negative U), and there the charge +1 lies 0.61 eV higher and 0 lies 0.21 eV higher.", "Counting from the valence-band top, the study from r²SCAN's energies, in HSE06's gap of 4.3 eV, has (+3/+2) at 1.08 eV; (+2/−1) at 1.19 eV. That puts (+3/+2) 3.20 eV and (+2/−1) 3.10 eV below HSE06's conduction-band bottom. Not all of that study's levels are settled.", "At a charge of −1, it has 9 O at 2.65 to 3.21 Å, where Ba had 9 O at 2.64 to 3.21 Å. At a charge of +2, with one unpaired electron and 94% of the atoms' spin on two O, it has 11 O at 2.73 to 3.27 Å, where Ba had 10 O at 2.64 to 3.28 Å, and one O atom has moved 1.3 Å off its site, and two O have formed a bond of 1.30 Å. At a charge of +3, it has 9 O at 2.61 to 3.17 Å, where Ba had 9 O at 2.64 to 3.21 Å, and lies 0.3 Å off the site, and one O atom has moved 1.7 Å off its site, and two O have formed a bond of 1.40 Å.", "At a charge of +1 it can rearrange, but the best such structure that was found misses being stable by 0.61 eV where it comes nearest: it has 11 O at 2.66 to 3.24 Å, where Ba had 11 O at 2.64 to 3.34 Å, and one O atom has moved 1.0 Å off its site, and two O have formed a bond of 1.44 Å.", "The defect's own relaxation in DD-RSH-CAM gained 0.26 eV at +3, 0.38 eV at +2, 0.08 eV at +1, 0.15 eV at 0 and 0.01 eV at −1.", "The following capture's numbers are only for information, and aren't settled, since one of its two states isn't counted as stable. At a charge of 0 the defect can capture an electron from the conduction-band bottom, which frees 3.69 eV. The atoms then move, by 2.6 amu^½ Å in mass-weighted distance, and give 1.90 eV to phonons, so the emission peaks at 1.80 eV. Of that relaxation, 0.28 eV is the correction for the cell's size, mostly for the ions' polarisation beyond it. The motion and its forces are only those within the cell. By the forces that set off that motion, the phonons' mean energy is 65 meV, and so the Huang–Rhys factor is 29. That makes the band 0.83 eV wide at half its height in the cold, and 0.90 eV at 300 K. The two states' parabolas cross 0.43 eV up, which is the classical barrier to capture without light. Any error in DD-RSH-CAM's gap passes into these energies. This capture is at the level (0/−1), 1.83 eV above the valence-band top and 3.69 eV below the conduction-band bottom. That isn't among the levels above, since the state at a charge of 0 misses being stable by 0.21 eV where it comes nearest. In that state, with one unpaired electron and 77% of the atoms' spin on one O, it has 9 O at 2.67 to 3.17 Å, where Ba had 9 O at 2.64 to 3.21 Å."]}, "run_times": {"this_property": ["Our DFT code, r²SCAN DFPT permittivity and Born charges with their ground state (68 atoms, 12 k-points, further k-points of its own for the field's response): 90 s on 16 vCPUs (AMD EPYC).", "Our DFT code, RPA@r²SCAN dielectric matrix at one q-point with its ground state (68 atoms, 1 k-point, 3,363 empty bands, 100 eV screening cutoff): 3.6 min on 16 vCPUs (AMD EPYC).", "Our DFT code, DD-RSH-CAM single point (68 atoms, 8 k-points): 6.4 min on 32 vCPUs (Intel Xeon).", "Our DFT code, DD-RSH-CAM's screened stand-in single point with band energies (68 atoms, 8 k-points, bands at 4 k-points): 10 min on 32 vCPUs (AMD EPYC).", "Our DFT code, r²SCAN single point (68 atoms, 12 k-points): 27 s on 4 vCPUs (Intel Xeon 6975P-C).", "Our DFT code, HSE06 single point with band energies (68 atoms, 8 k-points, bands at 4 k-points): 9.8 min on 32 vCPUs (Intel Xeon).", "Our DFT code, r²SCAN single point with band energies (68 atoms, 24 k-points, bands at 4 k-points): 56 s on 4 vCPUs (AMD EPYC 9R45).", "Our DFT code, r²SCAN DFPT Γ-point phonons, permittivity and Born charges with their ground state (68 atoms, 12 k-points, further k-points of its own for the field's response): 8.8 min on 16 vCPUs (AMD EPYC).", "pydefect, finite-size charge corrections, 91 runs: 2 to 7 s each on 4 vCPUs, summing to 4.5 min.", "Its runs, timed or not, include those on the perfect crystal, and the semilocal search for the defect's structures."]}}